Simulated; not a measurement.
{"formula": "LaPt2Zn9", "space_group": "I4_1/amd", "property": "relaxed structure and formation energy", "method": {"name": "r²SCAN", "program": "dft", "known_error": "On alloys and other crystals with few anions or none in our tests, it missed measured formation enthalpies by 0.05 eV per atom and volumes by 1.5% on average. Its competing phases and elements may have used any of our builds. Put on one zero, their energies agreed within 0.13 meV per atom in nine of ten, but about one magnetic run in fifty ended in another state."}, "notes": ["A learned potential took the relaxation's first steps, and DFT finished it. No distortion of lower symmetry was looked for, except any that an order of spins or orbitals brings, so the crystal may be unstable against one.", "The values with spin–orbit coupling rest on a further run, with no atom moved. All the others leave it out.", "The hull is built from a list of measured and predicted phases of these elements, in the same method. Most of those were relaxed by a learned potential and then loosely by DFT, which in a few left the potential's cell as it was.", "In our tests the cohesive energies of 22 transition metals missed by 0.4 eV per atom on average, and a compound carries its elements' errors in proportion.", "The states at the Fermi level are averaged over about 0.1 eV.", "A label such as Zn1 counts that element's sites, in the structure's order.", "The formation energy is relative to double hcp La, fcc Pt and hcp Zn.", "Our list of phases has no other structure of this formula, so none was compared."], "structure": {"origin_choice": 2, "cell": {"a": 10.577, "c": 6.888}, "sites": [["La", "4a", 0, 0.75, 0.125], ["Pt", "8d", 0, 0, 0.5], ["Zn", "4b", 0, 0.25, 0.375], ["Zn", "32i", 0.1228, 0.0423, 0.1811]], "relaxed_in": "r²SCAN", "before_relaxation": {"source": "a calculated one from the Alexandria database", "space_group": "I4_1/amd", "origin_choice": 2, "cell": {"a": 10.701, "c": 6.954}, "sites": [["La", "4a", 0, 0.75, 0.125], ["Pt", "8d", 0, 0, 0.5], ["Zn", "4b", 0, 0.25, 0.375], ["Zn", "32i", 0.1222, 0.0432, 0.1795]]}}, "values": {"formation_energy_eV_per_atom": -0.49, "energy_above_hull_meV_per_atom": 0, "cohesive_energy_eV_per_atom": 2.87, "band_gap_eV": 0.0, "states_at_fermi_level_per_eV_per_atom": 0.46, "unenhanced_sommerfeld_coefficient_mJ_per_K2_per_mol_of_atoms": 1.08, "density_g_per_cm3": 9.63, "volume_Å3_per_atom": 16.05, "magnetic_order": "none", "formation_energy_with_spin_orbit_eV_per_atom": -0.483, "band_gap_with_spin_orbit_eV": 0.0, "states_at_fermi_level_with_spin_orbit_per_eV_per_atom": 0.45, "dimensions_of_bonding": 3, "is_polar": false, "nearest_neighbours_Å": {"Pt–Zn": 2.59, "La–Zn": 3.31}, "neighbours": {"La": "18 Zn (8 at 3.31, 8 at 3.38 and 2 at 3.44 Å) and 4 Pt at 3.70 Å", "Pt": "10 Zn (4 at 2.59, 4 at 2.62 and 2 at 2.78 Å) and 2 La at 3.70 Å", "Zn1": "4 Pt at 2.78 Å, 8 Zn at 2.88 Å and 2 La at 3.44 Å", "Zn2": "2 Pt at 2.59 and 2.62 Å, 8 Zn at 2.60 to 2.96 Å and 2 La at 3.31 and 3.38 Å"}, "lowest_mixture_of_other_formulas": [{"formula": "LaZn13", "space_group": "Fm-3c", "share_of_atoms": 0.389, "formation_energy_eV_per_atom": -0.249, "structure_is_from": "the Materials Project"}, {"formula": "LaPt2Zn4", "space_group": "P4_2/mnm", "share_of_atoms": 0.389, "formation_energy_eV_per_atom": -0.74, "structure_is_from": "Alexandria"}, {"formula": "PtZn3", "space_group": "I4/mmm", "share_of_atoms": 0.222, "formation_energy_eV_per_atom": -0.441, "structure_is_from": "the Materials Project"}], "energy_above_that_mixture_meV_per_atom": -8}, "notes_on_the_results": {"notes": ["The relaxed crystal is itself among the listed phases, one from Alexandria.", "No lower state came from starting with parallel spins."]}, "run_times": {"relaxation_and_ground_state": ["The learned potential PET-MAD, first guess at the structure, which DFT may not use (24 atoms): 14 s on 4 vCPUs (AMD EPYC).", "r²SCAN single point, 2 runs (24 atoms): 15 s (96 k-points, light settings) and 23 s (32 k-points, spin-polarised) on 4 vCPUs (Intel Xeon).", "r²SCAN single point, 3 runs (24 atoms): from 8 s (96 k-points, spin-polarised, light settings) to 11 s (256 k-points) on 16 vCPUs (AMD EPYC), summing to 29 s.", "r²SCAN relaxation (24 atoms, 96 k-points, 5 steps): 11 s on 16 vCPUs (AMD EPYC).", "r²SCAN single point with band energies (24 atoms, 160 k-points, bands at 81 k-points): 26 s on 16 vCPUs (Intel Xeon).", "r²SCAN single point with density of states (24 atoms, 45 k-points, 360-point k-mesh for the density of states): 13 s on 16 vCPUs (AMD EPYC).", "r²SCAN+SOC single point with density of states (24 atoms, 45 k-points, 360-point k-mesh for the density of states): 37 s on 16 vCPUs (AMD EPYC).", "Together these used 34 vCPU-minutes."]}}